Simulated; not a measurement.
{"formula": "CaZrO3", "space_group": "Pnma", "property": "the elastic constants, and the bulk, shear and Young's moduli, in a hybrid", "method": {"name": "small strains in a hybrid, starting from the crystal as relaxed in r²SCANh", "program": "dft", "run_in": "r²SCANh", "as_run": ["The DFT code strained the relaxed crystal in r²SCANh. Its stresses are corrected for a coarse k-mesh by runs of r²SCAN."], "in_general": "The crystal is strained slightly along each independent direction, in the hybrid that relaxed it and its own magnetic order. Each cell's atoms are relaxed on a coarse k-mesh, and r²SCAN's change of stress on a fine one corrects for that, except in a magnetic or correlated insulator, or where a strain nearly closes r²SCAN's gap. The moduli are Hill's means at 0 K. The DFT code relaxes the crystal and each strained cell's atoms, and gives the stresses. Our own scripts combine them and fit the constants."}, "notes": ["The DFT code strained the relaxed crystal in r²SCANh. Its stresses are corrected for a coarse k-mesh by runs of r²SCAN."], "values": {"bulk_modulus_in_GPa": 167, "shear_modulus_in_GPa": 96, "Young's_modulus_in_GPa": 242}, "structure": {"cell": {"a": 5.759, "b": 7.999, "c": 5.571}, "sites": [["Ca", "4c", 0.0513, 0.25, 0.4864], ["Zr", "4a", 0, 0, 0], ["O", "4c", 0.4585, 0.25, 0.6072], ["O", "8d", 0.2004, 0.5569, 0.6978]], "relaxed_in": "r²SCANh", "starting_structure": "a measured one from the Crystallography Open Database"}, "notes_on_the_results": {"notes": ["Elastic constants in GPa (atoms relaxed under strains of about 1%, x along a and y in the plane of a and b): C₁₁ = 318, C₁₂ = 92.9, C₁₃ = 121, C₂₂ = 301, C₂₃ = 92.4, C₃₃ = 276, C₄₄ = 86.9, C₅₅ = 101, C₆₆ = 98.9.", "A polycrystal, by Hill's mean: bulk modulus 167 GPa, shear modulus 96.1 GPa, Young's modulus 242 GPa, Poisson's ratio 0.26.", "Held at r²SCANh's lattice and not its own, and with its atoms relaxed, r²SCAN gives a bulk modulus of 167 GPa and a shear modulus of 94.2 GPa."]}, "run_times": {"this_calculation": ["r²SCAN relaxation in a fixed cell for the elastic constants, 7 runs (20 atoms, 72 k-points): from 9 s to 41 s (both of those: 4 steps) on 16 vCPUs, summing to 1.8 min.", "r²SCANh relaxation in a fixed cell for the elastic constants, 6 runs (20 atoms, 18 k-points): from 14 s (2 steps) to 37 s (3 steps) on 16 vCPUs, summing to 1.9 min.", "r²SCAN single point for the elastic constants, 12 runs (20 atoms): from 4 s (18 k-points) to 9 s (72 k-points) on 4 vCPUs (AMD EPYC), summing to 82 s.", "Together these used 65 vCPU-minutes."]}}